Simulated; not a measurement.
{"series": "Knocking Ga, kicked with one shared ligand, off a rearranged form of amorphous InGaZnO₄ with OH, along the normal, after a modification (OH replaced by Br)", "what_changes": "the coverage, and with it the site", "about": "These values are gathered from the members' own records, and the series may have further members that aren't given here. A pair of members is compared in the methods that have both. The methods disagree on it if two put it in opposite orders, each by more than any stated margin, and it's otherwise too close to tell if one is within that margin. Signs are counted likewise. A percentage is null where the mean size is within the margin. Agreement between methods doesn't show that they're right.", "quantities": [{"quantity": "the frozen removal energy, in eV", "methods_and_checks": ["In VASP, on few k-points. The energy to take the kicked atoms far away with every atom frozen, theirs and the slab's, as single points on the r²SCAN structure. The slab and the free atoms are each neutral, and each the lowest that a few starting spins led to. The other methods start from r²SCAN's electronic states, and only rVV10 has long-range dispersion. Nothing relaxes, so it's more than a desorption energy. It can't be measured."], "members": [{"member": "6 in the cell, or 5.2 per nm²: GaBr from atom 88, with 5 bonds to In and O", "note": "Its own record lists doubts.", "r²SCAN": 9.45, "r²SCAN+rVV10": 9.84, "PBEsol": 9.22, "RPBE": 7.19, "HSE06": 9.52}, {"member": "8 in the cell, or 6.9 per nm²: GaBr from atom 72, with 4 bonds to In and O", "note": "Its own record lists doubts.", "r²SCAN": 8.5, "r²SCAN+rVV10": 8.94, "PBEsol": 8.23, "RPBE": 6.47, "HSE06": 8.52}], "agreement": {"margin": 0.1, "all methods": {"on_each_member's_sign": {"agree": 2, "disagree": 0}, "on_each_pair's_order": {"agree": 1, "disagree": 0}}, "r²SCAN+rVV10 against r²SCAN": {"on_each_member's_sign": {"agree": 2, "disagree": 0}, "on_each_pair's_order": {"agree": 1, "disagree": 0}, "mean_difference": 0.415, "mean_absolute_difference_as_percent_of_the_mean_size": 4.6, "mean_absolute_difference_in_changes_between_members_as_percent_of_their_mean_size": 5.3}, "PBEsol against r²SCAN": {"on_each_member's_sign": {"agree": 2, "disagree": 0}, "on_each_pair's_order": {"agree": 1, "disagree": 0}, "mean_difference": -0.25, "mean_absolute_difference_as_percent_of_the_mean_size": 2.8, "mean_absolute_difference_in_changes_between_members_as_percent_of_their_mean_size": 4.2}, "RPBE against r²SCAN": {"on_each_member's_sign": {"agree": 2, "disagree": 0}, "on_each_pair's_order": {"agree": 1, "disagree": 0}, "mean_difference": -2.14, "mean_absolute_difference_as_percent_of_the_mean_size": 23.9, "mean_absolute_difference_in_changes_between_members_as_percent_of_their_mean_size": 24.2}, "HSE06 against r²SCAN": {"on_each_member's_sign": {"agree": 2, "disagree": 0}, "on_each_pair's_order": {"agree": 1, "disagree": 0}, "mean_difference": 0.045, "mean_absolute_difference_as_percent_of_the_mean_size": 0.5, "mean_absolute_difference_in_changes_between_members_as_percent_of_their_mean_size": 5.3}}}]}